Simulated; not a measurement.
{"formula": "MgPdSn2", "space_group": "Cmcm", "property": "relaxed structure and formation energy", "method": {"name": "r²SCAN", "program": "dft", "known_error": "On alloys and other crystals with few anions or none in our tests, it missed measured formation enthalpies by 0.05 eV per atom and volumes by 1.5% on average. Its competing phases and elements may have used any of our builds. Put on one zero, their energies agreed within 0.13 meV per atom in nine of ten, but about one magnetic run in fifty ended in another state."}, "notes": ["A learned potential took the relaxation's first steps, and DFT finished it. No distortion of lower symmetry was looked for, except any that an order of spins or orbitals brings, so the crystal may be unstable against one.", "The values with spin–orbit coupling rest on a further run, with no atom moved. All the others leave it out.", "The hull is built from a list of measured and predicted phases of these elements, in the same method. Most of those were relaxed by a learned potential and then loosely by DFT, which in a few left the potential's cell as it was.", "In our tests the cohesive energies of 22 transition metals missed by 0.4 eV per atom on average, and a compound carries its elements' errors in proportion.", "The states at the Fermi level are averaged over about 0.1 eV.", "The formation energy is relative to hcp Mg, fcc Pd (ferromagnetic in r²SCAN, unlike the real metal; the moments lower that metal by about 10 meV per Pd atom) and grey Sn.", "Our list of phases has no other structure of this formula, so none was compared.", "r²SCAN puts grey tin, the reference for Sn, about 0.1 eV per atom too far below white tin, the metal (against the real difference in Mehl et al., arXiv:2010.07168). So a metal's formation energy can be about 0.1 eV too high for each Sn atom, as our fit to measured intermetallics also finds, with a wide scatter. That changes its energy above the hull only where elemental Sn is a competing phase."], "structure": {"cell": {"a": 4.152, "b": 9.991, "c": 8.324}, "sites": [["Mg", "4c", 0, 0.0664, 0.25], ["Pd", "4c", 0, 0.7796, 0.25], ["Sn", "8f", 0, 0.3579, 0.0473]], "relaxed_in": "r²SCAN", "before_relaxation": {"source": "a guess, made by putting other elements into another crystal's structure, and relaxing or resizing it with learned potentials", "space_group": "Cmcm", "cell": {"a": 4.174, "b": 9.944, "c": 8.242}, "sites": [["Mg", "4c", 0, 0.066, 0.25], ["Pd", "4c", 0, 0.7781, 0.25], ["Sn", "8f", 0, 0.3576, 0.049]]}}, "values": {"formation_energy_eV_per_atom": -0.32, "energy_above_hull_meV_per_atom": 92, "cohesive_energy_eV_per_atom": 3.4, "band_gap_eV": 0.0, "states_at_fermi_level_per_eV_per_atom": 0.33, "unenhanced_sommerfeld_coefficient_mJ_per_K2_per_mol_of_atoms": 0.78, "density_g_per_cm3": 7.08, "volume_Å3_per_atom": 21.58, "magnetic_order": "none", "formation_energy_with_spin_orbit_eV_per_atom": -0.316, "band_gap_with_spin_orbit_eV": 0.0, "states_at_fermi_level_with_spin_orbit_per_eV_per_atom": 0.33, "dimensions_of_bonding": 3, "is_polar": false, "nearest_neighbours_Å": {"Pd–Sn": 2.79, "Mg–Pd": 2.87}, "neighbours": {"Mg": "3 Pd (1 at 2.87 and 2 at 2.97 Å) and 10 Sn (4 at 3.32, 2 at 3.37 and 4 at 3.39 Å)", "Pd": "6 Sn (4 at 2.79 and 2 at 2.83 Å) and 3 Mg (1 at 2.87 and 2 at 2.97 Å)", "Sn": "3 Pd (2 at 2.79 and 1 at 2.83 Å), 4 Sn (1 at 2.95, 2 at 3.09 and 1 at 3.37 Å) and 5 Mg (2 at 3.32, 1 at 3.37 and 2 at 3.39 Å)"}, "lowest_mixture_of_other_formulas": [{"formula": "MgPdSn", "space_group": "F-43m", "share_of_atoms": 0.75, "formation_energy_eV_per_atom": -0.55, "structure_is_from": "OQMD"}, {"formula": "Sn", "share_of_atoms": 0.25}], "energy_above_that_mixture_meV_per_atom": 92}, "notes_on_the_results": {"notes": ["The relaxed crystal is itself among the listed phases, one built by analogy with a form of CaPdSn₂.", "No lower state came from starting with parallel or opposed spins."]}, "run_times": {"relaxation_and_ground_state": ["The learned potential PET-MAD, first guess at the structure, which DFT may not use (8 atoms): 16 s on 4 vCPUs (AMD EPYC).", "r²SCAN single point, 7 runs (8 atoms): from 14 s (240 k-points, light settings) to 42 s (240 k-points, spin-polarised, light settings) on 4 vCPUs (Intel Xeon), summing to 3.1 min.", "r²SCAN single point, 4 runs (16 atoms, spin-polarised, light settings): from 6 s (120 k-points) to 23 s (150 k-points) on 16 vCPUs, summing to 50 s.", "r²SCAN relaxation, 2 runs (8 atoms): 7 s (240 k-points, 7 steps) and 8 s (576 k-points, 5 steps) on 16 vCPUs (AMD EPYC).", "r²SCAN single point with band energies (8 atoms, 240 k-points, bands at 242 k-points): 8 s on 16 vCPUs (AMD EPYC).", "r²SCAN single point with density of states (8 atoms, 108 k-points, 864-point k-mesh for the density of states): 35 s on 4 vCPUs (Intel Xeon).", "r²SCAN+SOC single point with density of states (8 atoms, 108 k-points, 864-point k-mesh for the density of states): 40 s on 16 vCPUs (Intel Xeon).", "Together these used 46 vCPU-minutes."]}}